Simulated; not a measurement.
{"formula": "S2Cl2", "space_group": "Fdd2", "property": "electric field gradients and quadrupole couplings", "method": {"name": "r²SCAN+rVV10", "program": "dft", "known_error": "In our tests on 74 crystals, 83 quadrupole couplings of various elements lay typically 10% from the measured ones, and within 25% four times in five, though small ones can be far off."}, "notes": ["The gradients are for atoms at rest. Vzz is the tensor's principal value of largest size. A coupling is the size of eQVzz/h, for the isotope's tabulated quadrupole moment Q (Stone, IAEA, INDC(NDS)-0833, 2021). A site's number counts its element's sites in the structure's order.", "The remaining notes are on the crystal's structure and ground state.", "In a crystal of molecules, the gap in r²SCAN+rVV10 was typically 35 to 45% narrower than by G₀W₀ in our tests."], "values": {"sites": {"S1": {"Vzz_1e21_V_per_m2": -28.8, "asymmetry": 0.76, "isotope": "33S", "quadrupole_coupling_size_MHz": 48.4, "highest_NQR_line_MHz": 26.4}, "S2": {"Vzz_1e21_V_per_m2": -28.2, "asymmetry": 0.77, "isotope": "33S", "quadrupole_coupling_size_MHz": 47.3, "highest_NQR_line_MHz": 25.9}, "Cl1": {"Vzz_1e21_V_per_m2": 34.2, "asymmetry": 0.05, "Vzz_axis": "towards a neighbouring S", "isotope": "35Cl", "quadrupole_coupling_size_MHz": 67.6, "highest_NQR_line_MHz": 33.8}, "Cl2": {"Vzz_1e21_V_per_m2": 34.5, "asymmetry": 0.09, "Vzz_axis": "towards a neighbouring S", "isotope": "35Cl", "quadrupole_coupling_size_MHz": 68.3, "highest_NQR_line_MHz": 34.2}}}, "structure": {"cell": {"a": 17.045, "b": 21.261, "c": 4.669}, "sites": [["S", "16b", 0.0191, 0.1569, 0], ["S", "16b", 0.0717, 0.3167, 0.714], ["Cl", "16b", 0.0162, 0.416, 0.2231], ["Cl", "16b", 0.1162, 0.0011, 0.2139]], "relaxed_in": "r²SCAN+rVV10", "starting_structure": "a measured one from the Crystallography Open Database"}, "ground_state": {"method": "r²SCAN+rVV10", "program": "dft", "energy_above_hull_meV_per_atom": 0, "magnetic_order": "none"}, "notes_on_the_results": {"notes": ["By Löwdin's projections, Cl1's p orbital along the axis of Vzz holds 1.32 electrons, and the two across it 1.94 each on average; Cl2's p orbital along the axis of Vzz holds 1.32 electrons, and the two across it 1.95 each on average. These counts move charge from anions to cations, so they compare only between sites with like neighbours, and to about 0.03 electron. In our tests such counts followed large changes of a gradient, but not always those of about 10%."]}, "run_times": {"this_property": ["r²SCAN+rVV10 single point with electric field gradients (16 atoms, 135 k-points): 13 s on 16 vCPUs (AMD EPYC).", "r²SCAN+rVV10 single point (16 atoms, 135 k-points): 17 s on 16 vCPUs (AMD EPYC).", "Together these used 8.0 vCPU-minutes."]}}